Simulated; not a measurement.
{"formula": "LaHSe", "space_group": "P6_3/mmc", "property": "electric field gradients and quadrupole couplings", "method": {"name": "r²SCAN", "program": "dft", "known_error": "In our tests on 74 crystals, 83 quadrupole couplings of various elements lay typically 10% from the measured ones, and within 25% four times in five, though small ones can be far off."}, "notes": ["The gradients are for atoms at rest. Vzz is the tensor's principal value of largest size. A coupling is the size of eQVzz/h, for the isotope's tabulated quadrupole moment Q (Stone, IAEA, INDC(NDS)-0833, 2021).", "Our tests had no ²H.", "The remaining notes are on the crystal's structure and ground state.", "The gap in r²SCAN is typically 20 to 30% too narrow, by our tests."], "caution": "The crystal's structure or ground state is in some doubt; see the notes after the results.", "structure": {"cell": {"a": 4.124, "c": 8.073}, "sites": [["La", "2c", "1/3", "2/3", 0.25], ["H", "2d", "1/3", "2/3", 0.75], ["Se", "2a", 0, 0, 0]], "relaxed_in": "r²SCAN", "starting_structure": "a calculated one, made by putting other elements into a structure from the Materials Project or the Crystallography Open Database and relaxing it with the learned potential PET-OMat"}, "values": {"sites": {"La": {"Vzz_1e21_V_per_m2": 8.09, "asymmetry": 0.0, "Vzz_axis": "along c", "isotope": "139La", "quadrupole_coupling_size_MHz": 40.3, "highest_NQR_line_MHz": 8.64}, "H": {"Vzz_1e21_V_per_m2": -0.37, "asymmetry": 0.0, "isotope": "2H", "quadrupole_coupling_size_MHz": 0.026, "highest_NQR_line_MHz": 0.019}, "Se": {"Vzz_1e21_V_per_m2": 2.77, "asymmetry": 0.0}}}, "ground_state": {"method": "r²SCAN", "program": "dft", "energy_above_hull_meV_per_atom": 0, "magnetic_order": "none"}, "notes_on_the_results": {"notes": ["The remaining notes are on the crystal's structure and ground state.", "Learned potentials relaxed some other structures of this formula and put them higher, and DFT didn't calculate them, so one may still be lower."]}, "run_times": {"this_property": ["r²SCAN single point with electric field gradients (6 atoms, 405 k-points): 5 s on 4 vCPUs (Intel Xeon)."]}}